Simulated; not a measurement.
{"formula": "BaSn(AsO4)2", "space_group": "P-3", "property": "Mössbauer parameters", "of": {"nucleus": "119Sn"}, "method": {"name": "r²SCAN", "program": "dft", "known_error": "In our tests its isomer shifts missed 27 measured ones by 0.12 mm/s on average, and its splittings were typically a quarter off, and too large for tin(II)."}, "notes": ["The parameters are for atoms at rest. Velocities are for the γ ray of 23.87 keV. The splitting has the sign of eQVzz, for the excited level's tabulated quadrupole moment Q of −132 mb (Stone, IAEA, INDC(NDS)-0833, 2021).", "The isomer shift is against CaSnO₃ or SnO₂, from the density at the nucleus by a straight line that is fitted to the measured shifts of 27 sites. How well it ranks similar crystals hasn't been tested.", "Spin–orbit coupling is left out, which can move the gradients at and beside Sn. In our tests it moved some heavy elements' by next to nothing, and Bi's in Bi₂Se₃ by over half.", "The remaining notes are on the crystal's structure and ground state.", "The gap in r²SCAN is typically 20 to 30% too narrow, by our tests."], "caution": "The crystal's structure or ground state is in some doubt; see the notes after the results.", "values": {"sites": {"Sn": {"isomer_shift_mm_per_s": -0.07, "quadrupole_splitting_mm_per_s": 0.31, "Vzz_1e21_V_per_m2": -3.77, "asymmetry": 0, "Vzz_axis": "along c"}}}, "structure": {"cell": {"a": 5.073, "c": 7.927}, "sites": [["Ba", "1a", 0, 0, 0], ["Sn", "1b", 0, 0, 0.5], ["As", "2d", "1/3", "2/3", 0.274], ["O", "2d", "1/3", "2/3", 0.0647], ["O", "6g", 0.0359, 0.3307, 0.3392]], "relaxed_in": "r²SCAN", "starting_structure": "a calculated one from the Alexandria database"}, "ground_state": {"method": "r²SCAN", "program": "dft", "energy_above_hull_meV_per_atom": 14, "magnetic_order": "none"}, "notes_on_the_results": {"notes": ["By Löwdin's projections, Sn's valence shell holds 0.77 s and 1.41 p electrons, of which the p orbital along the axis of Vzz holds 0.49 electrons, and the two across it 0.46 each on average. These counts move charge from anions to cations, so they compare only between sites with like neighbours, and to about 0.03 electron. In our tests an imbalance of under 0.2 electron followed the gradient poorly. In a few test crystals an s electron was worth about +3.6 mm/s of shift, and a p electron −0.4.", "The remaining notes are on the crystal's structure and ground state.", "The crystal lies 14 meV per atom above another structure of this formula, one from OQMD in space group C2/m."]}, "run_times": {"this_property": ["r²SCAN single point with electric field gradients (12 atoms, 288 k-points): 10 s on 4 vCPUs (AMD EPYC).", "r²SCAN single point (12 atoms, 288 k-points): 21 s on 4 vCPUs (AMD EPYC).", "Together these used 2.1 vCPU-minutes."]}}